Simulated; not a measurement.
{"formula": "Ca2CuRuO6", "space_group": "P2_1/c", "property": "magnetic ground state among collinear orders", "method": {"name": "r²SCAN+U (U = 3 eV on Cu)", "program": "dft", "known_error": "It can choose the wrong order, or give one to a crystal that really has none, and on three antiferromagnets of divalent Cu in our tests, r²SCAN with a U made the strongest coupling 1.3 to 1.9 times the measured one. Its competing phases and elements may have used one too. Put on one zero, their energies agreed within 0.13 meV per atom in nine of ten, but about one magnetic run in fifty ended in another state."}, "notes": ["The moments are spins alone, and a site's is that within a sphere whose radius is about 0.4 of its atom's shortest bond. That holds only a third to three quarters of a 4d or 5d ion's spin.", "Where Cu is beyond divalent, the gap and the moments can be false: r²SCAN with a U gave both to LaCuO₃, whose films are paramagnetic metals (Wang et al., arXiv:2504.07369, 2025)."], "caution": "Some of these results are doubtful; see the notes after them.", "values": {"magnetic_order": "ferrimagnetic", "kind_of_order_is_decided_in_this_method": true, "net_moment_μB_per_formula_unit": 1.0, "magnetisation_T": 0.1, "site_moments_μB": {"Cu": -0.84, "Ru": 1.34}, "list_of_orders": [{"order": "the ground state's order (spins opposed in all of the Cu–Ru pairs at 3.71 Å, all at 3.91 Å and none of the Cu–Cu pairs at 5.64 Å)", "energy_meV_per_magnetic_atom": -36}, {"order": "spins opposed in half of the Cu–Ru pairs at 3.71 Å, all at 3.91 Å and none of the Cu–Cu pairs at 5.64 Å", "energy_meV_per_magnetic_atom": -20}, {"order": "spins opposed in half of the Cu–Ru pairs at 3.71 Å, half at 3.91 Å and none of the Cu–Cu pairs at 5.64 Å", "energy_meV_per_magnetic_atom": -17.2}, {"order": "parallel spins", "energy_meV_per_magnetic_atom": 0}]}, "structure": {"cell": {"a": 5.332, "b": 5.517, "c": 9.234, "beta": 125.05}, "sites": [["Ca", "4e", 0.2342, 0.0597, 0.7486], ["Cu", "2a", 0, 0, 0], ["Ru", "2d", 0.5, 0, 0.5], ["O", "4e", 0.1585, 0.1966, 0.4534], ["O", "4e", 0.258, 0.7101, 0.45], ["O", "4e", 0.3467, 0.0266, 0.2533]], "relaxed_in": "r²SCAN+U (U = 3 eV on Cu)", "starting_structure": "a calculated one from the Alexandria database"}, "ground_state": {"method": "r²SCAN+U", "program": "dft", "energy_above_hull_meV_per_atom": 29}, "notes_on_the_results": {"notes": ["By their coarse meshes of k-points, the list's energies can be several meV off.", "Spins are opposed in all of the Cu–Ru pairs at 3.78 Å and in all at 3.84 Å. The pairs that O bridges at over 140° are Cu–O–Ru at 3.78 Å (149°) and 3.84 Å (149 to 150°), all opposed.", "This is the lowest state found from 21 collinear starts. The list's distances and energies, per Cu or Ru atom, are from rougher runs with fewer k-points, on the structure relaxed from parallel spins. With the two compared states relaxed and with the full k-points, this state lies 53 meV per Cu or Ru atom below parallel spins. The list leaves out further states, from −11.8 up.", "The electrons with a U may settle in several states, and this is the lowest that a search found in this cell.", "The crystal has moments on Ru, which has no U, and in our tests on such compounds so narrow a gap in r²SCAN+U was typically a seventh of HSE06's.", "The ground state leaves out spin–orbit coupling, which is strong on Ru, and can change or remove the moments, and with them the order and any gap."]}}